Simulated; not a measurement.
{"formula": "PdN2Se", "space_group": "Cmcm", "property": "Bader charges", "method": {"name": "r²SCAN+rVV10, with Bader's analysis of the density", "program": "our DFT code", "known_error": "In our tests on over 100 crystals, our DFT code's and VASP's mean charges of an element differed by 0.01 e in the median, and by about 0.3 e at most, in perchlorates, where our DFT code's match a calculation with all the electrons."}, "notes": ["A Bader charge is not an oxidation state: in a salt it's usually smaller, and in an alloy it also counts how the atoms share the space.", "Our own script averages the atoms' charges, and gives any maximum of the density on a bond between two like atoms of a non-metal or metalloid to those atoms.", "Electrons between the atoms, as in an electride, count as an atom's unless the density has a maximum there."], "caution": "The crystal's structure or ground state is in some doubt; see the notes after the results.", "structure": {"cell": {"a": 3.322, "b": 20.325, "c": 5.486}, "sites": [["Pd", "4a", 0, 0, 0], ["N", "8f", 0, 0.3044, 0.1503], ["Se", "4c", 0, 0.5619, 0.25]], "relaxed_in": "r²SCAN+rVV10", "starting_structure": "a calculated one from the Alexandria database"}, "values": {"mean_charges_e": {"Pd": 0.19, "N": -0.01, "Se": -0.18}, "mean_basin_volumes_Å3": {"Pd": 21.6, "N": 18.7, "Se": 28.0}}, "ground_state": {"method": "r²SCAN+rVV10", "program": "our DFT code", "energy_above_hull_meV_per_atom": 118, "magnetic_order": "none"}, "notes_on_the_results": {"notes": ["The basins leave out 6% of the cell, where the density is under 0.001 electrons per bohr³.", "The remaining notes are on the crystal's structure and ground state.", "The crystal's relaxation began in space group C2/m with 8 atoms in the primitive cell, and ended within 0.03 Å of the higher symmetry of space group Cmcm.", "The ground state's bands, in r²SCAN+rVV10, touch or overlap only slightly, and that functional can close a real gap."]}, "run_times": {"this_property": ["Our DFT code, r²SCAN+rVV10 single point with Bader charges (8 atoms, 512 k-points): 16 s on 16 vCPUs (AMD EPYC)."]}}